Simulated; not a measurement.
{"formula": "PSe", "space_group": "P2_1/c", "property": "surface energy and band edges", "of": {"face": "(1 0 0)", "termination": "Se, with PSe at 1.13 Å beneath it as cut"}, "method": {"name": "r²SCAN+rVV10 on a slab, with HSE06 for the band edges that are marked so", "program": "dft", "known_error": "In our tests on ten faces, ionisation energies were on average 0.4 eV off in HSE06 and 0.8 in r²SCAN, and up to 1.1 and 1.7 too low (MgO), and seven faces' affinities 0.3 and 0.4 eV off on average, and up to 0.9 and 1.2; the surface energy is untested."}, "notes": ["Layers, chains or molecules can stay where the learned potential left them, with forces under the limit, so the outer atoms' moves are unsure.", "The cut breaks no bond between nearest neighbours.", "The slab is bare and stoichiometric. A learned potential (PET-OMat) chose its cut and starting positions, from which r²SCAN+rVV10 relaxed it, with its middle held. A reconstruction may have been missed.", "The remaining notes are on the crystal's structure and ground state.", "The gap in r²SCAN+rVV10 is typically 20 to 30% too narrow, by our tests."], "caution": "The crystal's structure or ground state is in some doubt; see the notes after the results.", "structure": {"cell": {"a": 11.145, "b": 7.328, "c": 11.443, "beta": 115.52}, "sites": [["P", "4e", 0.17, 0.1941, 0.2413], ["P", "4e", 0.1747, 0.6295, 0.3061], ["P", "4e", 0.2648, 0.0062, 0.1565], ["P", "4e", 0.3271, 0.6922, 0.9467], ["Se", "4e", 0.1059, 0.7141, 0.6149], ["Se", "4e", 0.1945, 0.0521, 0.428], ["Se", "4e", 0.3274, 0.0801, 0.8069], ["Se", "4e", 0.4393, 0.6078, 0.8308]], "relaxed_in": "r²SCAN+rVV10", "starting_structure": "a calculated one from the Materials Project", "slab": {"atoms": 96, "thickness_A": 30.2, "surface_cell": {"a": 7.33, "b": 11.44, "gamma": 90.0}}}, "values": {"surface_energy_J_per_m2": 0.13, "ionisation_energy_eV": 5.65, "electron_affinity_eV": 3.35, "ionisation_energy_hse06_eV": 5.96, "electron_affinity_hse06_eV": 3.05, "gap_at_face_eV": 2.3, "tensile_surface_stress_averaged_over_directions_N_per_m": 0.1, "outer_atoms_move_out_from_slab_middle_A": {"Se": 0.01}}, "ground_state": {"method": "r²SCAN+rVV10", "program": "dft", "energy_above_hull_meV_per_atom": 0, "magnetic_order": "none"}, "notes_on_the_results": {"notes": ["Another cut of this face gives 0.14 J/m².", "The remaining notes are on the crystal's structure and ground state.", "Learned potentials relaxed some other structures of this formula and put them higher, and DFT didn't calculate them, so one may still be lower."]}, "run_times": {"this_property": ["The learned potential PET-OMat, first guess at the structure, which DFT may not use (32 atoms): 10 s on 4 vCPUs (AMD EPYC).", "The learned potential PET-OMat, screening and relaxations of candidate slabs, 4 runs: from 84 s (at most 128 atoms, 1 face) to 7.8 min (at most 128 atoms, 13 faces) on 16 vCPUs (Intel Xeon), summing to 16 min.", "r²SCAN+rVV10 relaxation in a fixed cell, 8 runs (6 k-points, cell with vacuum): from 27 s (32 atoms, 7 steps) to 2.6 min (64 atoms, 7 steps) on 16 vCPUs, summing to 10 min.", "r²SCAN+rVV10 single point, 15 runs: from 8 s (32 atoms, 18 k-points) to 44 s (96 atoms, 6 k-points, cell with vacuum) on 16 vCPUs, summing to 5.4 min.", "r²SCAN+rVV10 single point with band energies, 6 runs: from 10 s (32 atoms, 12 k-points, bands at 1 k-point) to 2.6 min (96 atoms, 6 k-points, bands at 14 k-points, cell with vacuum) on 16 vCPUs, summing to 7.2 min.", "HSE06 single point with band energies (32 atoms, 12 k-points, bands at 3 k-points): 45 s on 32 vCPUs (AMD EPYC).", "HSE06 single point, 4 runs (cell with vacuum): from 32 s (32 atoms, 4 k-points) to 2.1 min (64 atoms, 4 k-points) on 16 vCPUs (AMD EPYC), summing to 5.9 min.", "Together these used 12 vCPU-hours.", "These runs were for 4 cuts of its faces together."]}}